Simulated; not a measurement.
{"formula": "Ni6ZnGa", "space_group": "P4/mmm", "property": "magnetocrystalline anisotropy and orbital moments", "method": {"name": "r²SCAN with spin–orbit coupling, in the projected form, by second variation, summed by tetrahedra, without the spins' canting", "program": "dft", "known_error": "On 20 ferromagnetic metals in our tests, given their measured structures and orders, it had the measured easy direction for 16 and the anisotropy constant within a factor of two for 10, but another order can reverse its sign. r²SCAN has no unique form for spins that can tilt. On 60 random magnets with small cells, in the DFT code but with smearing, older PAW data and coarser k-meshes, the spin–orbit part in its multicollinear form, which we trust less, differed from the projected form's by a median of 21%, and had the other sign for 6."}, "notes": ["The anisotropy is for 0 K, and includes the dipolar energy. We haven't tested the orbital moments against measurements.", "An element's sites are numbered as they come in the structure.", "The remaining notes are on the crystal's structure and ground state.", "r²SCAN can give a metal moments that are too large, or that the real one lacks, and can choose the wrong order."], "caution": "Some of these results are doubtful; see the notes after them.", "structure": {"cell": {"a": 3.54, "c": 7.058}, "sites": [["Ni", "1a", 0, 0, 0], ["Ni", "1b", 0, 0, 0.5], ["Ni", "4i", 0, 0.5, 0.2504], ["Zn", "1c", 0.5, 0.5, 0], ["Ga", "1d", 0.5, 0.5, 0.5]], "relaxed_in": "r²SCAN", "starting_structure": "a calculated one from the Alexandria database"}, "values": {"anisotropy_constant_MJ_per_m3": 0.061, "anisotropy_energy_meV_per_magnetic_atom": 0.0056, "easy_axis": "c", "direction_is_clear_of_the_k_point_error": false, "spin_magnetisation_T": 0.32, "orbital_moments_μB": {"spins along c": {"Ni1": 0.038, "Ni2": 0.025, "Ni3": 0.026}, "spins along a": {"Ni1": 0.033, "Ni2": 0.022, "Ni3": 0.028}}}, "ground_state": {"method": "r²SCAN", "program": "dft", "energy_above_hull_meV_per_atom": 13, "magnetic_order": "ferromagnetic"}, "notes_on_the_results": {"notes": ["Spin–orbit coupling is added to the collinear state by second variation. In r²SCAN the spin moments within atomic spheres are Ni1 0.53, Ni2 0.42, Ni3 0.46 μB.", "The easy axis comes out as c. Spins at right angles to it, along a, cost 0.0056 meV per magnetic atom more, so K = 0.061 MJ/m³, to within about 0.039 from the k-points and how they are summed. K is too near its error, so which direction is easier isn't settled.", "In meV per magnetic atom, the energy along a less that along c is made of +0.0037 from spin–orbit coupling in second variation with smearing, +0.0019 from removing the smearing and +0.0000 from the dipolar fields between the atoms (without a sample's shape). Half the change in each element's spin–orbit energy is Ni +0.0034, Zn +0.0000, Ga +0.0001. That splits what two elements cause together equally between them, and would add up to the first part if second order were exact. The shares leave out what removing the smearing adds, so they are at best a rough guide to which element causes the anisotropy.", "Orbital moments are means over a site's atoms, projected on orthogonalised (Löwdin) atomic orbitals, in second variation, and positive where parallel to the atom's spin.", "The anisotropy field 2|K|/M would be 0.47 T and the hardness 0.85, but no field, magnetic hardness or energy product is given as a value, since K's sign isn't settled.", "The dipolar part is summed over the spin density of the run without spin–orbit coupling. It leaves out each atom's field on itself, taking an atom to be all the points that lie nearest to it.", "In its projected form, r²SCAN sees the spin density only along the direction that is being tested, so a tilt of the spins away from that direction has no exchange field. Symmetry lets the spins cant when they lie along some of these directions. The projected form leaves out the energy of that canting, which can exceed the whole anisotropy, and reverse its sign.", "The finest k-mesh has 3,456 points. The directions' energies are summed on it by tetrahedra, which have no smearing but converge more slowly with the k-mesh. The density, the spin and orbital moments and the elements' shares have a Gaussian smearing of 0.1 eV. The PAW data and the cutoff, of 528 eV, are the defaults of the DFT code."]}, "run_times": {"this_property": ["r²SCAN single point (8 atoms, 432 k-points, spin-polarised): 39 s on 4 vCPUs (Intel Xeon).", "NumPy and SciPy, dipolar sum over the spin density: 9 s on 4 vCPUs (Intel Xeon).", "r²SCAN single point with force-theorem magnetic anisotropy, continued from the converged state (8 atoms, 432 k-points, 3,456-point k-mesh for the non-self-consistent bands, spin-polarised): 6.5 min on 4 vCPUs (Intel Xeon).", "Together these used 29 vCPU-minutes."]}}